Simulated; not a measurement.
{"formula": "LaCoO3", "space_group": "Pnma", "property": "Bader charges", "method": {"name": "r²SCAN+U (U = 2.3 eV on Co), with Bader's analysis of the density", "program": "our DFT code", "known_error": "In our tests on over 100 crystals, our DFT code's and VASP's mean charges of an element differed by 0.01 e in the median, and by about 0.3 e at most, in perchlorates, where our DFT code's match a calculation with all the electrons."}, "notes": ["A Bader charge is not an oxidation state: in a salt it's usually smaller, and in an alloy it also counts how the atoms share the space.", "Our own script averages the atoms' charges, and gives any maximum of the density on a bond between two like atoms of a non-metal or metalloid to those atoms.", "Electrons between the atoms, as in an electride, count as an atom's unless the density has a maximum there.", "The remaining notes are on the crystal's structure and ground state.", "r²SCAN+U can choose the wrong magnetic order, or give one to a crystal that really has none."], "caution": "The crystal's structure or ground state is in some doubt; see the notes after the results.", "structure": {"cell": {"a": 5.411, "b": 7.759, "c": 5.508}, "sites": [["La", "4c", 0.0128, 0.25, 0.4975], ["Co", "4a", 0, 0, 0], ["O", "4c", 0.4957, 0.25, 0.5637], ["O", "8d", 0.2355, 0.5342, 0.7352]], "relaxed_in": "r²SCAN+U (U = 2.3 eV on Co)", "starting_structure": "a calculated one from the Materials Project"}, "values": {"mean_charges_e": {"La": 2.16, "Co": 1.54, "O": -1.24}, "mean_basin_volumes_Å3": {"La": 17.1, "Co": 7.2, "O": 11.1}}, "ground_state": {"method": "r²SCAN+U", "program": "our DFT code", "energy_above_hull_meV_per_atom": 7, "magnetic_order": "ferromagnetic", "kind_of_order_is_decided_in_this_method": false}, "notes_on_the_results": {"notes": ["The remaining notes are on the crystal's structure and ground state.", "Started from a learned potential's guess instead, DFT relaxes the crystal into another form, with space group Pnma and 11.93 Å³ per atom, which is 3 meV per atom lower.", "The crystal lies 7 meV per atom above another structure of this formula, one from the Materials Project in space group R-3c.", "The crystal comes out as a metal with its U, which suits insulators: a U favours moments, and an order of charges or orbitals that would open a gap can be missed."]}, "run_times": {"this_property": ["Our DFT code, r²SCAN+U single point with Bader charges (20 atoms, 392 k-points, spin-polarised): 74 s on 16 vCPUs (AMD EPYC)."]}}